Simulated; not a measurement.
{"formula": "Y2PtGe2", "space_group": "P4/mbm", "property": "electric field gradients and quadrupole couplings", "method": {"name": "r²SCAN", "program": "dft", "known_error": "These runs use's own PAW data, which differ from the ground state's."}, "notes": ["The gradients are for atoms at rest. Vzz is the tensor's principal value of largest size. A coupling is the size of eQVzz/h, for the isotope's tabulated quadrupole moment Q (Stone, IAEA, INDC(NDS)-0833, 2021).", "Spin–orbit coupling is left out, which can move the gradients at and beside Pt. In our tests it moved some heavy elements' by next to nothing, and Bi's in Bi₂Se₃ by over half.", "We haven't compared a gradient at Pt with measurement, so the known error doesn't cover it."], "caution": "Some of these results are doubtful; see the notes after them.", "structure": {"cell": {"a": 6.709, "c": 4.484}, "sites": [["Y", "4g", 0.1734, 0.6734, 0], ["Pt", "2b", 0, 0, 0.5], ["Ge", "4h", 0.3632, 0.8632, 0.5]], "relaxed_in": "r²SCAN", "starting_structure": "a calculated one from the Alexandria database"}, "values": {"sites": {"Y": {"Vzz_1e21_V_per_m2": -2.43, "asymmetry": 0.01}, "Pt": {"Vzz_1e21_V_per_m2": -15.2, "asymmetry": 0.0, "Vzz_axis": "along c"}, "Ge": {"Vzz_1e21_V_per_m2": -12.6, "asymmetry": 0.36, "isotope": "73Ge", "quadrupole_coupling_size_MHz": 59.6, "highest_NQR_line_MHz": 9.82}}}, "ground_state": {"method": "r²SCAN", "program": "dft", "energy_above_hull_meV_per_atom": 88, "magnetic_order": "none"}, "notes_on_the_results": {"notes": ["By Löwdin's projections in the DFT code, Pt's d orbitals hold 8.93 electrons, and dxy + dx²−y² − (dxz + dyz)/2 − dz² is −0.25, with z along the axis of Vzz. These counts move charge from anions to cations, so they compare only between sites with like neighbours, and to about 0.03 electron. A positive imbalance makes Vzz more positive, but uneven p orbitals, which aren't counted, often outweigh it.", "The gradient at Pt is what is left of large parts that cancel.", "At Y and Ge, a coarser mesh of k-points may change the gradient by up to a quarter, or by 0.04 × 10²¹ V/m² where it is small.", "The remaining notes are on the crystal's structure and ground state.", "Another structure of this formula, one from Alexandria in space group C2/m, lies 68 meV per atom below the crystal."]}, "run_times": {"this_property": ["r²SCAN single point with electric field gradients (10 atoms, 1,944 k-points): 2.2 min on 4 vCPUs (Intel Xeon).", "r²SCAN single point with electric field gradients on a coarser k-mesh as a check (10 atoms, 896 k-points): 58 s on 4 vCPUs (Intel Xeon).", "r²SCAN single point (10 atoms, 432 k-points): 33 s on 4 vCPUs (Intel Xeon).", "Together these used 15 vCPU-minutes."]}}